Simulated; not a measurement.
{"formula": "Fe3O2(BO3)", "space_group": "Pnma", "property": "magnetic ground state among collinear orders", "method": {"name": "r²SCAN+U (U = 2.5 eV on Fe)", "program": "dft", "known_error": "On oxides and halides with a U in our tests, it told rightly whether a magnet has a net moment or is an antiferromagnet in 158 of 184, missed measured ordered moments by 0.3 μB on average, and gave an order to 10 of 11 that really have none. Its competing phases and elements may have used any of our builds. Put on one zero, their energies agreed within 0.13 meV per atom in nine of ten, but about one magnetic run in fifty ended in another state."}, "notes": ["The moments are spins alone, and a site's is that within a sphere whose radius is about 0.4 of its atom's shortest bond.", "A label such as Fe1 counts that element's sites, in the structure's order.", "In our tests on oxides, the gap in r²SCAN with a U missed measured ones by 0.5 eV on average, and was about as often too wide as too narrow."], "caution": "Some of these results are doubtful; see the notes after them.", "values": {"magnetic_order": "antiferromagnetic", "kind_of_order_is_decided_in_this_method": true, "net_moment_μB_per_formula_unit": 0.0, "site_moments_μB": {"Fe1": [3.41, -3.41], "Fe2": [3.71, -3.71], "Fe3": [3.83, -3.83], "Fe4": [3.96, -3.96], "Fe5": [3.34, -3.34], "O1": [0.1, -0.1], "O2": [0.08, -0.08, 0.0], "O3": [0.09, -0.09, 0.03, -0.03], "O4": [0.09, -0.09, 0.0], "O5": [0.08, -0.08, 0.0], "O7": [0.04, -0.04], "O8": [0.05, -0.05]}, "list_of_orders": [{"order": "the ground state's order (spins opposed in none of the Fe2–Fe4 pairs at 2.95 Å, none of the Fe5–Fe5 pairs at 3.05 Å, none of the Fe1–Fe1 pairs at 3.08 Å, all of the Fe3–Fe4 pairs at 3.09 Å, none of the Fe1–Fe4 pairs at 3.11 Å, half of the Fe2–Fe5 pairs at 3.17 Å, all of the Fe2–Fe4 pairs at 4.12 Å and all of the Fe2–Fe3 pairs at 4.21 Å)", "energy_meV_per_magnetic_atom": -52}, {"order": "spins opposed in none of the Fe2–Fe4 pairs at 2.95 Å, all of the Fe5–Fe5 pairs at 3.05 Å, all of the Fe1–Fe1 pairs at 3.08 Å, all of the Fe3–Fe4 pairs at 3.09 Å, half of the Fe1–Fe4 pairs at 3.11 Å, half of the Fe2–Fe5 pairs at 3.17 Å, all of the Fe2–Fe4 pairs at 4.12 Å and all of the Fe2–Fe3 pairs at 4.21 Å", "energy_meV_per_magnetic_atom": -51}, {"order": "spins opposed in none of the Fe2–Fe4 pairs at 2.95 Å, none of the Fe5–Fe5 pairs at 3.05 Å, none of the Fe1–Fe1 pairs at 3.08 Å, all of the Fe3–Fe4 pairs at 3.09 Å, half of the Fe1–Fe4 pairs at 3.11 Å, none of the Fe2–Fe5 pairs at 3.17 Å, all of the Fe2–Fe4 pairs at 4.12 Å and all of the Fe2–Fe3 pairs at 4.21 Å", "energy_meV_per_magnetic_atom": -50}, {"order": "parallel spins", "energy_meV_per_magnetic_atom": 0}]}, "structure": {"cell": {"a": 12.278, "b": 6.187, "c": 9.483}, "sites": [["Fe", "4a", 0, 0, 0], ["Fe", "4c", 0.0027, 0.25, 0.4877], ["Fe", "4c", 0.1097, 0.25, 0.2502], ["Fe", "4c", 0.3854, 0.25, 0.7397], ["Fe", "8d", 0.2266, 0.5035, 0.4997], ["B", "4c", 0.1371, 0.25, 0.7636], ["B", "4c", 0.3602, 0.25, 0.2702], ["O", "4c", 0.0417, 0.25, 0.8402], ["O", "4c", 0.137, 0.25, 0.6188], ["O", "4c", 0.2349, 0.25, 0.8357], ["O", "4c", 0.2627, 0.25, 0.3422], ["O", "4c", 0.3612, 0.25, 0.1252], ["O", "4c", 0.457, 0.25, 0.3437], ["O", "8d", 0.0789, 0.5103, 0.3884], ["O", "8d", 0.1406, -0.0025, 0.1122]], "relaxed_in": "r²SCAN+U (U = 2.5 eV on Fe)", "starting_structure": "a calculated one from the Materials Project"}, "ground_state": {"method": "r²SCAN+U", "program": "dft", "energy_above_hull_meV_per_atom": 0}, "notes_on_the_results": {"notes": ["By their coarse meshes of k-points, the list's energies can be several meV off.", "The lowest calculated mixture of competing phases rests on the fitted energy of Fe, with which that metal's compounds are usually off by 0.1 eV for each of its atoms, and seldom by over 0.3. Alloys and other metal-rich compounds of Fe are left out in r²SCAN+U, and one of them might lower the mixture.", "Spins are parallel out to 3.05 Å, and opposed in all of the Fe3–Fe4 pairs at 3.10 Å and in all of the Fe2–Fe2 pairs at 3.10 Å. The pairs that O bridges at over 140° are Fe–O–Fe at 4.12 Å (161°) and 4.20 Å (162°), all opposed.", "This is the lowest state found from 94 collinear starts. The list's distances and energies, per Fe, are from rougher runs with fewer k-points, on the structure relaxed from parallel spins. With the two compared states relaxed and with the full k-points, this state lies 54 meV per Fe below parallel spins. In rougher runs, whose k-points may differ, another magnetic order lies only 1.0 meV per Fe above the one that is given, and has a gap in r²SCAN+U that is about 0.4 eV wider. The list leaves out further states, from −49 up.", "The electrons with a U may settle in several states, and this is the lowest that a search found in this cell."]}}